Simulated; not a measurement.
{"formula": "YAsSe", "space_group": "I4/mmm", "property": "band gap", "method": {"name": "HSE06, without phonons or spin–orbit coupling", "program": "dft", "known_error": "In our tests HSE06 closed several narrow gaps, of up to 0.3 eV, and an optical one of 0.75 eV. A zero can also be false where the real crystal has a lower symmetry."}, "notes": ["The calculation keeps the crystal's symmetry, so it could miss a gap that needs orbitals or charges to order, or atoms to pair."], "caution": "The crystal's structure or ground state is in some doubt; see the notes after the results.", "structure": {"cell": {"a": 3.897, "c": 17.649}, "sites": [["Y", "4e", 0, 0, 0.1398], ["As", "4c", 0, 0.5, 0], ["Se", "4e", 0, 0, 0.3122]], "relaxed_in": "r²SCAN", "starting_structure": "a calculated one from the Alexandria database"}, "values": {"band_gap_eV": 0.0}, "ground_state": {"method": "r²SCAN", "program": "dft", "energy_above_hull_meV_per_atom": 39, "band_gap_eV": 0.0, "magnetic_order": "none"}, "notes_on_the_results": {"notes": ["The valence and conduction bands overlap, by at least 0.24 eV.", "The remaining notes are on the crystal's structure and ground state.", "The crystal lies 39 meV per atom above another structure of this formula, one from the Materials Project in space group Pnma."]}, "run_times": {"this_property": ["HSE06 single point with band energies (6 atoms, 147 k-points, bands at 10 k-points): 30 s on 16 vCPUs (Intel Xeon)."]}}